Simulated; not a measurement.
{"subject": "Diffusion of one Zr adatom on monolayer MoSe₂", "series": ["Adatoms on monolayer MoSe₂, in which the adatom changes", "Zr adatoms on free-standing monolayers, in which the monolayer changes"], "substrate": "The cell has Mo₁₆Se₃₂ and one adatom, in 13.22 × 13.22 Å at 60°, and is 18.8 Å high. The sheet is free-standing, with no atom held, and its unstrained r²SCAN+rVV10 lattice constant is 3.304 Å. The clean slab was relaxed in each semilocal method, also from one random shake, which found nothing lower by over 0.02 eV.", "method": {"r²SCAN+rVV10": "Plane-wave PAW in the DFT code, with a cutoff of 450 eV (the middle of a smooth one), 2 × 2 k-points centred on Γ, Gaussian smearing of 0.01 eV extrapolated to zero, and a dipole correction. Spin is collinear, with a free moment. Each site and saddle is converged to 0.03 eV/Å on DFT's own forces, and each saddle's DFT curvature along its path is negative or nearly zero, unless a doubt says otherwise. Forces had an SCF tolerance of 1e-6 eV an atom, which is looser than the default. Each energy had the default, and the program's search for lower electronic states.", "rev-vdW-DF2": "Converged in the same way at its own lattice constant (-0.0%), with a cutoff of 420 eV. Its points began at r²SCAN+rVV10's, and it had no search of its own for other sites or paths.", "PBEsol": "Converged in the same way at its own lattice constant (-1.1%), with a cutoff of 420 eV. Its points began at r²SCAN+rVV10's, and it had no search of its own for other sites or paths.", "HSE06+D3(BJ)": "Single points on r²SCAN+rVV10's structures, at 420 eV, with the search for lower electronic states. D3 has its published weights, under which its coefficients can jump along a path, so the barriers are HSE06's without it. Only each route's highest saddle was repeated.", "search": "The learned potential PET-MAD-S v1.6.0, corrected to this case's 63 r²SCAN+rVV10 points, proposed the structures. From 7 unlike places it found 3 sites and traced 3 paths between sites. Exchange with the surface's atoms isn't covered. Every energy here is DFT's, but which sites a saddle joins, and the stability of each point in other directions, rest on that corrected potential.", "left_out": "The energies have no zero-point or thermal part, and no spin–orbit coupling. The cell is neutral, and the surface has no defects but those named."}, "known_errors": ["Against 87 measured barriers on flat faces, mostly of metals, r²SCAN+rVV10's median error is 26% (0.08 eV), more often too high than too low, which misses our mark of 20%. Between cases that share an adatom or a substrate and differ by over 0.1 eV, it has the right order in 169 of 186 pairs, with a mean error of 47% of the mean difference. The measurements have errors too, and those of different laboratories sometimes differ severalfold. Only 9 of them aren't on metals (Ge(001), Si(001), TiO2(110), graphene), and there the median error is 31% (0.09 eV), or 26% in PBEsol.", "Against 26 measured adsorption energies of metal atoms, nearly all on metals, r²SCAN+rVV10's median error is 26% (0.53 eV; always guessing the measured median gives 15%), and it binds too strongly in 21. That misses our mark of 10%.", "A harder search from other starts, begun on another potential, was made for 10 random cases of this sort. It changed 1 of 8 barriers by over 0.03 eV (+0.03 eV), and 1 more had a value in only one of the searches. Rearranged structures are only met by chance, and it met one over 0.1 eV below the usual search's lowest in none of those cases. In one its lowest site was 0.4 eV (15%) higher.", "In 5 random cases on sheets, a wider cell changed barriers by a mean of 0.01 eV (2% of their mean size) and at most 0.02 eV, and adsorption energies by a mean of 0.03 eV (1% of their mean size) and at most 0.08 eV. In 1 case the larger cell gave no barrier."], "meanings": "An adsorption energy is from the clean slab and the free atom, and is negative where the atom binds. A barrier for hopping is the highest saddle on the lowest route that was found from the adatom's lowest site to a copy of it, less that site's energy. A structure counts as rearranged, and not as a site, if an atom of the slab has left its place, or if the adatom lies over 2 Å below where it would touch the slab from above (by covalent radii).", "doubts": ["Some of these results are doubtful; see the notes after them."], "energies_eV": {"barrier for hopping, in the easiest direction": {"r²SCAN+rVV10": 0.529, "HSE06": 0.578}, "adsorption energy": {"r²SCAN+rVV10": -2.362, "HSE06+D3(BJ)": -2.708}, "adsorption energy in the rearranged structure": {"r²SCAN+rVV10": -4.124}}, "agreement_between_methods": ["The barrier for hopping spans 0.144 eV among these 4 methods, or 24% of their mean size.", "The adsorption energy spans 0.531 eV among these 4 methods, or 20% of their mean size.", "They agree on the sign of each energy that more than one of them gives."], "rates_per_second": {"about": "At 25, 100, 250 and 400 °C, for crossing one copy of that saddle from the site that its barrier counts from, by transition-state theory with no tunnelling or recrossing. Every method takes r²SCAN+rVV10's prefactors, which treat the adatom alone, on a held slab, as a quantum harmonic oscillator. The prefactors haven't been checked against measurements, and an error of 0.1 eV in a barrier changes a rate 49-fold at 25 °C and 5.6-fold at 400 °C.", "hopping, in the easiest direction": {"prefactor": "9.7e12, 9.5e12, 9.4e12, 9.4e12 (from vibrations of 3.3, 3.9 and 4.7 THz at the site, and 1.8 and 3.6 THz across the saddle)", "r²SCAN+rVV10": "1.1e4, 6.8e5, 7.6e7, 1.0e9", "rev-vdW-DF2": "9.9e2, 1.0e5, 1.9e7, 3.5e8", "PBEsol": "4.1e1, 7.8e3, 3.1e6, 8.6e7", "HSE06": "1.6e3, 1.5e5, 2.6e7, 4.4e8", "fastest_over_slowest": "2.7e2, 88, 24, 12"}}, "routes_in_r²SCAN+rVV10": {"barrier for hopping, in the easiest direction": "Routes of this height span the whole plane. On the corrected potential one of them has 2 moves, of 1.8 and 1.9 Å, and advances by (-3.3, 0.0) Å."}, "sites_and_saddles_in_r²SCAN+rVV10": {"lowest site": {"place": "the site above Mo", "nearest_neighbours_A": "2 Se at 2.58, 1 Se at 2.64, 1 Mo at 3.31", "height_over_the_clean_slab's_outermost_atom_A": 1.72, "most_displaced_atom_of_the_slab": "Se, by 0.15 Å", "adatom's_Bader_charge_e": 1.06, "adatom's_Hirshfeld_moment_muB": 2.02, "cell's_moment_muB": 4.0, "highest_filled_and_lowest_empty_level_at_the_sampled_k_points_from_the_vacuum_eV": {"r²SCAN+rVV10": [-3.75, -3.44], "HSE06+D3(BJ)": [-3.67, -3.08]}, "atoms_around_the_adatom_A": "Zr 0.00 0.00 0.00; Se 1.67 1.08 -1.64; Se -0.10 -1.99 -1.64; Se -1.77 1.02 -1.67; Mo -0.04 0.02 -3.31; Se 3.23 -1.87 -1.70"}, "saddle of the hop": {"energy_over_the_lowest_site_eV": 0.529, "place": "0.8 Å from a hexagon's centre", "nearest_neighbours_A": "2 Se at 2.68", "height_over_the_clean_slab's_outermost_atom_A": 2.09, "most_displaced_atom_of_the_slab": "Mo, by 0.06 Å", "adatom's_Bader_charge_e": 0.76, "adatom's_Hirshfeld_moment_muB": 2.66, "cell's_moment_muB": 4.0, "highest_filled_and_lowest_empty_level_at_the_sampled_k_points_from_the_vacuum_eV": {"r²SCAN+rVV10": [-3.9, -3.45], "HSE06+D3(BJ)": [-3.94, -3.2]}, "adatom's_rough_share_of_the_motion_along_the_path": 0.96, "atoms_around_the_adatom_A": "Zr 0.00 0.00 0.00; Se 0.68 1.49 -2.12; Se -0.95 -1.34 -2.12; Se 2.32 -1.34 -2.06; Se -2.61 1.51 -2.07; Mo -1.00 0.58 -3.79"}, "other site 1": {"energy_over_the_lowest_site_eV": 0.481, "place": "a hexagon's centre", "nearest_neighbours_A": "1 Se at 2.76, 1 Se at 2.77, 1 Se at 2.85", "height_over_the_clean_slab's_outermost_atom_A": 2.06, "most_displaced_atom_of_the_slab": "Mo, by 0.04 Å", "adatom's_Bader_charge_e": 0.76, "adatom's_Hirshfeld_moment_muB": 2.64, "cell's_moment_muB": 4.0, "highest_filled_and_lowest_empty_level_at_the_sampled_k_points_from_the_vacuum_eV": {"r²SCAN+rVV10": [-3.88, -3.45]}, "atoms_around_the_adatom_A": "Zr 0.00 0.00 0.00; Se 0.08 1.82 -2.07; Se -1.54 -0.99 -2.07; Se 1.70 -0.99 -2.06; Mo -1.59 0.91 -3.76; Mo 1.76 0.90 -3.75; Mo 0.09 -1.99 -3.74; Se -3.22 1.85 -2.06"}, "rearranged structure": {"energy_over_the_lowest_site_eV": -1.762, "nearest_neighbours_A": "1 Se at 2.38, 1 Se at 2.82, 1 Se at 2.84, 1 Mo at 2.88, 1 Mo at 2.90", "height_over_the_clean_slab's_outermost_atom_A": 0.49, "most_displaced_atom_of_the_slab": "Se, by 2.70 Å, with its neighbours 1 Zr at 2.38 Å", "adatom's_Bader_charge_e": 1.66, "adatom's_Hirshfeld_moment_muB": 0.29, "cell's_moment_muB": 2.0, "highest_filled_and_lowest_empty_level_at_the_sampled_k_points_from_the_vacuum_eV": {"r²SCAN+rVV10": [-5.62, -5.18]}, "atoms_around_the_adatom_A": "Zr 0.00 0.00 0.00; Se -0.17 0.97 2.16; Se 1.58 -2.28 -0.54; Se -1.63 -2.26 -0.53; Mo 1.61 -0.42 -2.35; Mo -1.67 -0.41 -2.33; Se 3.16 0.54 -0.57; Mo -0.04 2.36 -2.25; Se -3.24 0.55 -0.56; Se 1.57 3.31 -0.55; Se -1.64 3.31 -0.55; Mo -0.03 -3.27 -2.22; Se -0.04 0.52 -3.98"}}, "clean_surface": {"band_edges_on_a_Γ_centred_3x3_mesh_from_the_vacuum_eV": {"r²SCAN+rVV10": [-5.58, -4.01], "HSE06+D3(BJ)": [-5.72, -3.81]}, "the_same_at_the_k_points_of_the_adatom's_runs,_which_can_miss_the_edges": {"r²SCAN+rVV10": [-5.69, -3.86], "HSE06+D3(BJ)": [-5.86, -3.64]}}, "free_atom": {"moment_muB": {"r²SCAN+rVV10": 4.0, "rev-vdW-DF2": 2.0, "PBEsol": 4.0, "HSE06+D3(BJ)": 4.0}, "note": "Each is that method's lowest state, while the real atom has 2 unpaired electrons (by ASE's table)."}, "notes_on_the_results": {"doubts": ["The search met a structure in which the atom has gone beneath the surface, or displaced or reacted with its atoms, and which is 1.76 eV lower in r²SCAN+rVV10. So any barriers are those of a metastable adatom, and the barrier to that structure, which wasn't calculated, may be lower.", "For the saddle of the hop, the program warned in HSE06+D3(BJ) that D3's coefficients switch near this geometry, which affects the adsorption energy."]}, "run_times": ["r²SCAN+rVV10 scan of a sheet's lattice constant in the DFT code (3 atoms): 17 s on 8 vCPUs (AMD EPYC).", "r²SCAN+rVV10 relaxation of a clean slab (48 atoms): 177 s on 16 vCPUs (AMD EPYC).", "search for sites and paths on the learned potential PET-MAD-S v1.6.0 (49 atoms): 56 s on 8 vCPUs (AMD EPYC).", "r²SCAN+rVV10 single points that steer the search in the DFT code, 4 runs (49 atoms): 17 to 21 s each on one H100.", "search for sites and paths on the learned potential PET-MAD-S v1.6.0, corrected to the DFT points so far, 6 runs (49 atoms): 76 to 246 s each on 8 vCPUs (AMD EPYC, Intel Xeon).", "r²SCAN+rVV10 points that settle a minimum, and its search for lower states, in the DFT code, 4 runs (49 atoms): 38 to 76 s each on one H100.", "r²SCAN+rVV10 points that settle a saddle, and its search for lower states, in the DFT code, 2 runs (49 atoms): 95 to 107 s each on one H100.", "r²SCAN+rVV10 single point of a clean slab, with the search for lower states, in the DFT code (48 atoms): 176 s on 16 vCPUs (AMD EPYC).", "r²SCAN+rVV10 states of a free atom in the DFT code (1 atoms): 291 s on 8 vCPUs (AMD EPYC).", "r²SCAN+rVV10 single point of a clean slab, for its band edges, in the DFT code (48 atoms): 9 s on one H200.", "r²SCAN+rVV10 single points for the adatom's vibrations in the DFT code, 2 runs (49 atoms): 23 to 27 s each on one H100.", "rev-vdW-DF2 scan of a sheet's lattice constant in the DFT code (3 atoms): 22 s on 8 vCPUs (AMD EPYC).", "rev-vdW-DF2 relaxation of a clean slab, 2 runs (48 atoms): 13 to 74 s each on 16 vCPUs (AMD EPYC).", "rev-vdW-DF2 single point of a clean slab, with the search for lower states, in the DFT code (48 atoms): 49 s on 16 vCPUs (AMD EPYC).", "rev-vdW-DF2 states of a free atom in the DFT code (1 atoms): 60 s on 8 vCPUs (AMD EPYC).", "rev-vdW-DF2 points that settle a minimum, and its search for lower states, in the DFT code (49 atoms): 52 s on one H100.", "rev-vdW-DF2 points that settle a saddle, and its search for lower states, in the DFT code (49 atoms): 36 s on one H100.", "PBEsol scan of a sheet's lattice constant in the DFT code (3 atoms): 14 s on 8 vCPUs (AMD EPYC).", "PBEsol relaxation of a clean slab, 2 runs (48 atoms): 9 to 67 s each on 16 vCPUs (AMD EPYC).", "PBEsol single point of a clean slab, with the search for lower states, in the DFT code (48 atoms): 39 s on 16 vCPUs (AMD EPYC).", "PBEsol states of a free atom in the DFT code (1 atoms): 100 s on 8 vCPUs (AMD EPYC).", "PBEsol points that settle a minimum, and its search for lower states, in the DFT code (49 atoms): 32 s on one H100.", "PBEsol points that settle a saddle, and its search for lower states, in the DFT code (49 atoms): 34 s on one H100.", "HSE06+D3(BJ) single point of a clean slab, with the search for lower states, in the DFT code (48 atoms): 41 s on one H200.", "HSE06+D3(BJ) states of a free atom in the DFT code (1 atoms): 517 s on 8 vCPUs (AMD EPYC).", "HSE06+D3(BJ) single point of a clean slab, for its band edges, in the DFT code (48 atoms): 15 s on one H200.", "HSE06+D3(BJ) single points, with the search for lower states, in the DFT code (49 atoms): 127 s on one H100."]}